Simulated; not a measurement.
{"formula": "Nb3CuC", "space_group": "Cmcm", "property": "electric field gradients and quadrupole couplings", "method": {"name": "r²SCAN", "program": "dft", "known_error": "In our tests on 74 crystals, 83 quadrupole couplings of various elements lay typically 10% from the measured ones, and within 25% four times in five, though small ones can be far off."}, "notes": ["The gradients are for atoms at rest. Vzz is the tensor's principal value of largest size. A coupling is the size of eQVzz/h, for the isotope's tabulated quadrupole moment Q (Stone, IAEA, INDC(NDS)-0833, 2021). A site's number counts its element's sites in the structure's order."], "caution": "Some of these results are doubtful; see the notes after them.", "values": {"sites": {"Nb1": {"Vzz_1e21_V_per_m2": -12.4, "asymmetry": 0.51, "isotope": "93Nb", "quadrupole_coupling_size_MHz": 96.1, "highest_NQR_line_MHz": 15.7}, "Nb2": {"Vzz_1e21_V_per_m2": 6.98, "asymmetry": 0.14, "isotope": "93Nb", "quadrupole_coupling_size_MHz": 54.0, "highest_NQR_line_MHz": 8.98}, "Cu": {"Vzz_1e21_V_per_m2": -4.5, "asymmetry": 0.69, "Vzz_axis": "along c", "isotope": "63Cu", "quadrupole_coupling_size_MHz": 23.9, "highest_NQR_line_MHz": 12.9}, "C": {"Vzz_1e21_V_per_m2": -0.27, "asymmetry": 0.13}}}, "structure": {"cell": {"a": 3.221, "b": 10.668, "c": 8.432}, "sites": [["Nb", "4c", 0, 0.0522, 0.25], ["Nb", "8f", 0, 0.3684, 0.053], ["Cu", "4c", 0, 0.7438, 0.25], ["C", "4a", 0, 0, 0]], "relaxed_in": "r²SCAN", "starting_structure": "a calculated one from the Alexandria database"}, "ground_state": {"method": "r²SCAN", "program": "dft", "energy_above_hull_meV_per_atom": 70, "magnetic_order": "none"}, "notes_on_the_results": {"notes": ["By Löwdin's projections, Cu's d orbitals hold 9.58 electrons, and dxy + dx²−y² − (dxz + dyz)/2 − dz² is −0.01, with z along the axis of Vzz. These counts move charge from anions to cations, so they compare only between sites with like neighbours, and to about 0.03 electron. A positive imbalance makes Vzz more positive, but uneven p orbitals, which aren't counted, often outweigh it.", "At Nb1, Nb2 and C, a coarser mesh of k-points may change the gradient by up to a quarter, or by 0.04 × 10²¹ V/m² where it is small."]}, "run_times": {"this_property": ["r²SCAN single point with electric field gradients, 2 runs (10 atoms): 16 s (1,280 k-points) and 27 s (2,880 k-points) on 16 vCPUs.", "r²SCAN single point (10 atoms, 600 k-points): 38 s on 4 vCPUs (AMD EPYC).", "Together these used 14 vCPU-minutes."]}}